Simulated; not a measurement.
{"formula": "SrCa3V4O12", "space_group": "Pm", "property": "relaxed structure and formation energy", "method": {"name": "r²SCAN+U (U = 1 eV on V)", "program": "dft", "known_error": "On oxides and halides with a U in our tests, it missed measured formation enthalpies by 0.03 eV per atom and volumes by 1% on average. Its competing phases and elements may have used any of our builds. Put on one zero, their energies agreed within 0.13 meV per atom in nine of ten, but about one magnetic run in fifty ended in another state."}, "notes": ["A learned potential took the relaxation's first steps, and DFT finished it. No distortion of lower symmetry was looked for, except any that an order of spins or orbitals brings, so the crystal may be unstable against one.", "The hull is built from a list of measured and predicted phases of these elements, in the same method. Most of those were relaxed by a learned potential and then loosely by DFT, which in a few left the potential's cell as it was.", "The energies of the metals with a U, and of O₂, F₂ and Cl₂, each have a shift that is fitted to measured formation enthalpies.", "A label such as Ca1 counts that element's sites, in the structure's order.", "The formation energy is relative to fcc Sr (ferromagnetic in r²SCAN, unlike the real metal; the moments lower that metal by about 8 meV per Sr atom), fcc Ca, V's fitted energy and O₂'s fitted energy.", "Our list of phases has no other structure of this formula, so none was compared.", "The relaxed crystal is itself among the listed phases, one from the Materials Project.", "In our tests on six oxides and oxyhalides of Ti or V with one d electron, the gap in r²SCAN with a U was 0.1 to 0.7 eV too narrow in three, but about 0.8 too wide in the three whose measured gaps are only 0.1 to 0.2 eV.", "r²SCAN+U can choose the wrong magnetic order, or give one to a crystal that really has none.", "A U can give moments to a compound with one d electron that really has none, as it does the metal SrVO₃, and VO₂, whose ions really pair."], "caution": "Some of these results are doubtful; see the notes after them.", "structure": {"cell": {"a": 5.313, "b": 7.741, "c": 5.336, "beta": 90.1}, "sites": [["Sr", "1a", 0.0023, 0, -0.0004], ["Ca", "1a", 0.491, 0, 0.5027], ["Ca", "1b", 0.0506, 0.5, 0.0054], ["Ca", "1b", 0.5456, 0.5, 0.5043], ["V", "2c", 0.0192, 0.2525, 0.5052], ["V", "2c", 0.5206, 0.2531, 0.0031], ["O", "1a", 0.042, 0, 0.463], ["O", "1a", 0.5144, 0, 0.0616], ["O", "1b", 0.518, 0.5, 0.9422], ["O", "1b", 0.9982, 0.5, 0.562], ["O", "2c", 0.2447, 0.2346, 0.7909], ["O", "2c", 0.294, 0.2843, 0.2927], ["O", "2c", 0.738, 0.2193, 0.7022], ["O", "2c", 0.7968, 0.2789, 0.2058]], "relaxed_in": "r²SCAN+U (U = 1 eV on V)", "before_relaxation": {"source": "a calculated one from the Materials Project", "space_group": "Pm", "cell": {"a": 5.39, "b": 7.847, "c": 5.419, "beta": 90.06}, "sites": [["Sr", "1a", 0, 0, 0], ["Ca", "1a", 0.4902, 0, 0.5018], ["Ca", "1b", 0.0495, 0.5, 0.0049], ["Ca", "1b", 0.5471, 0.5, 0.5065], ["V", "2c", 0.0192, 0.2525, 0.5052], ["V", "2c", 0.5203, 0.253, 0.0036], ["O", "1a", 0.0472, 0, 0.4603], ["O", "1a", 0.5148, 0, 0.0675], ["O", "1b", 0.5181, 0.5, 0.939], ["O", "1b", 0.9929, 0.5, 0.5677], ["O", "2c", 0.2413, 0.2339, 0.7971], ["O", "2c", 0.2974, 0.2874, 0.2986], ["O", "2c", 0.7352, 0.216, 0.701], ["O", "2c", 0.8003, 0.2796, 0.2041]]}}, "values": {"formation_energy_eV_per_atom": -2.935, "energy_above_hull_meV_per_atom": 20, "band_gap_eV": 0.3, "density_g_per_cm3": 4.57, "volume_Å3_per_atom": 10.97, "magnetic_order": "antiferromagnetic", "kind_of_order_is_decided_in_this_method": true, "net_moment_μB_per_formula_unit": 0.0, "dimensions_of_bonding": 3, "is_polar": true, "nearest_neighbours_Å": {"V–O": 1.83, "Ca–O": 2.34, "Sr–O": 2.48}, "neighbours": {"Sr": "10 O at 2.48 to 2.87 Å [2 more O at 3.11 Å]", "Ca1": "10 O at 2.36 to 2.98 Å [2 more O at 3.13 Å]", "Ca2": "10 O at 2.38 to 2.98 Å [2 more O at 3.18 Å]", "Ca3": "12 O at 2.34 to 3.02 Å [distorted CaO₁₂ cuboctahedron]", "V1 and V2": "6 O at 1.83 to 2.00 Å [VO₆ octahedron]", "O1": "2 V at 1.97 Å (165° apart), 2 Ca at 2.39 and 2.94 Å and 2 Sr at 2.48 and 2.87 Å", "O2": "2 V at 1.98 Å (162° apart), 2 Ca at 2.36 and 2.98 Å and 2 Sr at 2.61 and 2.74 Å", "O3 and O4": "2 V at 1.94 Å (161° apart) and 4 Ca (2 at 2.34 to 2.51 and 2 at 2.85 to 3.00 Å)", "O5, O7 and O8": "2 V at 1.83 to 2.00 Å (155 to 163° apart), 1 Sr at 2.49 to 2.71 Å and 2 Ca at 2.39 to 2.72 Å", "O6": "2 V at 1.87 and 1.98 Å (160° apart) and 3 Ca (1 at 2.42, 1 at 2.61 and 1 at 2.68 Å)"}, "shortest_distances_of_other_pairs_Å": {"Ca–V": 3.15, "Sr–V": 3.22, "Sr–Ca": 3.71, "Ca–Ca": 3.74, "V–V": 3.76}, "lowest_mixture_of_other_formulas": [{"formula": "CaVO3", "space_group": "P2_1/c", "share_of_atoms": 0.667, "formation_energy_eV_per_atom": -2.946, "structure_is_from": "the Materials Project"}, {"formula": "Sr3V2O8", "space_group": "R-3m", "share_of_atoms": 0.217, "formation_energy_eV_per_atom": -3.057, "structure_is_from": "the Materials Project"}, {"formula": "CaV2O4", "space_group": "P2_1/c", "share_of_atoms": 0.117, "formation_energy_eV_per_atom": -2.81, "structure_is_from": "the Materials Project"}], "energy_above_that_mixture_meV_per_atom": 20}, "notes_on_the_results": {"notes": ["Through its 10 O, Sr shares faces with 2 Ca and 4 V, edges with 4 Ca and 4 V, and corners with 4 Sr and 6 Ca. Through its 10 O, Ca1 shares faces with 2 Sr, 2 Ca and 4 V, edges with 2 Sr and 4 V, and corners with 8 Ca. Through its 10 O, Ca2 shares faces with 3 Ca and 4 V, edges with 2 Sr, 1 Ca and 4 V, and corners with 8 Ca. Through its 12 O, Ca3 shares faces with 5 Ca and 8 V, an edge with 1 Ca, and corners with 6 Sr and 4 Ca. Through its 6 O, each V shares faces with 1 Sr and 4 Ca, edges with 1 Sr and 2 Ca, and corners with 6 V (V–O–V 155 to 165°).", "Occupations of the d shells' natural orbitals, out of 1 for each spin, with U = 1 eV on V: V1, majority 0.94, 0.35, 0.30, 0.27, 0.23 and minority 0.31, 0.28, 0.20, 0.19, 0.15; V2, majority 0.95, 0.35, 0.30, 0.28, 0.23 and minority 0.31, 0.28, 0.20, 0.18, 0.15.", "The electrons with a U may settle in several states, and this is the lowest that a search found in this cell.", "Whether the band gap is direct is left open, since the calculated cell is nearly 2 copies of a smaller one, whose bands it folds together."]}, "run_times": {"relaxation_and_ground_state": ["The learned potential PET-OMat, first guess at the structure, which DFT may not use (20 atoms): 9 s on 4 vCPUs (AMD EPYC).", "r²SCAN+U single point, 5 runs (20 atoms): from 20 s (90 k-points, light settings) to 43 s (36 k-points, spin-polarised) on 4 vCPUs (AMD EPYC), summing to 2.4 min.", "r²SCAN+U single point, 41 runs (spin-polarised): from 14 s (20 atoms, 90 k-points, light settings) to 82 s (40 atoms, 48 k-points, light settings) on 16 vCPUs, summing to 23 min.", "r²SCAN+U search for the lowest filling of the orbitals, 2 runs (20 atoms, 12 k-points, spin-polarised, light settings): 25 s to 3.8 min each on 4 vCPUs (AMD EPYC).", "r²SCAN+U relaxation, 3 runs (spin-polarised): from 1.7 min (20 atoms, 200 k-points, 7 steps) to 2.1 min (20 atoms, 90 k-points, 7 steps) on 16 vCPUs, summing to 5.6 min.", "r²SCAN+U single point with band energies, 3 runs (20 atoms, 192 k-points, spin-polarised): from 61 s (bands at 81 k-points) to 2.1 min (bands at 296 k-points) on 16 vCPUs, summing to 5.0 min.", "Together these used 9.4 vCPU-hours."]}}